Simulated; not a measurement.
{"reaction": "TiCl3(NHiPr) → TiCl3 + NHiPr", "what": "Loss of NHiPr from trichloro(isopropylamido)titanium as a radical, in the gas", "ligands": {"NHiPr": "isopropylamido"}, "about": "Each species is calculated as one uncharged molecule in vacuum, in its lowest form found, whatever its form in a real solid, liquid or vapour. Molecules are chosen to fill series, and some have never been made.", "series": ["Loss of NHiPr from MCl3(NHiPr) as a radical, in the gas", "Loss of X from TiCl3X as a radical, in the gas"], "method": {"program": "The DFT code, in Gaussian basis sets, with all electrons and scalar relativity (X2C).", "structures": "Shapes, conformers and spins were searched with the learned potential OrbMol-v2. The lowest few of each spin were then relaxed in PBE0-D3(BJ), which also gave the harmonic vibrations. That used x2c-TZVPPall on C and H, and the energies' basis on other atoms.", "energies": "Single points on those structures, each with a search for lower electronic states, in x2c-TZVPPall (quadruple zeta from K on) with added diffuse functions, and with no counterpoise correction. Open shells are unrestricted, and so is a singlet where that lowers it. Each species has the spin that is lowest in ωB97M-V, which is the main method. ωB97M(2) is a double hybrid. Its second-order term can fail badly for a partly filled d shell, above all in the first row.", "CCSD(T)": "On restricted Hartree–Fock orbitals, in x2c-TZVPPall, plus MP2's change on going to x2c-QZVPPall with added diffuse functions. Hf to Hg instead have cc-pwCVTZ-PP and cc-pwCVQZ-PP, with core potentials. The valence is correlated, with any shells just under it, and the rest is frozen. It isn't extrapolated to a complete basis.", "thermal_terms": "An ideal gas at 1 bar, of rigid rotors with PBE0-D3(BJ)'s unscaled harmonic vibrations. The entropy of modes under about 100 cm⁻¹ is damped by Grimme's formula. Only one conformer counts, so entropies and free energies of floppy molecules are rough. All the methods share these terms, and the spin–orbit shift.", "charges_and_bond_orders": "Intrinsic charges and spin populations come from the DFT code's own form of intrinsic atomic orbitals, and bond orders are Wiberg–Mayer indices in similar orbitals.", "spin_orbit_coupling": "Only degenerate radicals' first-order lowering is counted, from their PBE0 orbitals, or for a free atom from the DFT code's built-in PBE atom."}, "check_against_measurements": "This reaction counts as unchecked, as the check had too few cases like it. On 30 measured transition metals' bond enthalpies (nearly all to F, Cl or methyl, and none of them to Zr or Hf), ωB97M-V is off by a mean of 18 kJ/mol (4.8%), and passes the marks that were set beforehand.", "check_of_the_search": "Of 139 random reactions that were searched again, with 2.5 times the effort and other random starts, 0 of 263 species and 2 of 32 saddles came out over 4 kJ/mol lower. The largest fall in a barrier was 41 kJ/mol (13%). The reaction enthalpies moved by a mean of 0.1 kJ/mol (0.04%). That leaves out 1 whose repeat hadn't ended.", "doubts": ["Some of these results are doubtful; see the notes after them."], "products_less_reactants": {"enthalpy_at_298_K_kJ_per_mol": {"ωB97M-V": 305.1, "PBE0-D3(BJ)": 313.7, "r²SCAN-D4": 333.3, "ωB97M(2)": 336.5, "CCSD(T)": 340.8}, "agreement": "The 5 values agree on its sign. They span 36 kJ/mol, or 12% of ωB97M-V's.", "its_parts_kJ_per_mol": {"ωB97M-V electronic energy": 316.2, "spin–orbit shift": 0.0, "PBE0-D3(BJ) zero-point energy": -11.9, "heating to 298 K": 0.8}, "PBE0-D3(BJ)_entropy_at_298_K_J_per_mol_K": 190, "ωB97M-V_Gibbs_energy_at_1_bar_kJ_per_mol": {"298 K": 249, "500 K": 208, "700 K": 168}, "D3(BJ)_dispersion's_part_of_PBE0's_value_kJ_per_mol": 18.1}, "the_broken_bond_in_PBE0-D3(BJ)": {"ligand": "NHiPr", "distances_Å": {"Ti–N": 1.823}, "bond_order": 1.24, "relaxed_force_constant_N_per_m": 399, "ligand's_intrinsic_charge_e": -0.12, "ligand's_Bader_charge_e": -0.33, "electronic_energy_to_part_the_unrelaxed_fragments_kJ_per_mol": 352, "their_relaxation_afterwards_kJ_per_mol": {"the rest": -21, "the ligand": -6}}, "ceilings_on_the_rate": {"method": "A rough ceiling, as no path was searched: the equilibrium constant, times the rate at which the two products would rejoin if every collision of hard spheres 5 Å across did so, and at most kT/h. A barrier to rejoining, a change of spin or the need to line up makes the real rate lower, perhaps by powers of ten. It's the forward rate alone, in the high-pressure limit, so a small molecule at a reactor's pressure can be far slower, and a surface far faster. The rates aren't checked against measurements, and an error of 10 kJ/mol changes one 8-fold at 300 °C. The methods share their entropies, whose error can be tenfold too, and isn't in the spread.", "200 °C": {"log10_of_the_rate_per_s": {"ωB97M-V": -13.8, "PBE0-D3(BJ)": -14.8, "r²SCAN-D4": -16.9, "ωB97M(2)": -17.3, "CCSD(T)": -17.8}, "spread_across_methods_in_powers_of_ten": 3.9, "in_ωB97M-V": {"set_by": "the products' parting", "ΔH_kJ_per_mol": 303, "log10_of_the_prefactor_of_exp(−ΔH/RT)_per_s": 19.7}}, "300 °C": {"log10_of_the_rate_per_s": {"ωB97M-V": -7.9, "PBE0-D3(BJ)": -8.7, "r²SCAN-D4": -10.5, "ωB97M(2)": -10.8, "CCSD(T)": -11.2}, "spread_across_methods_in_powers_of_ten": 3.3, "in_ωB97M-V": {"set_by": "the products' parting", "ΔH_kJ_per_mol": 302, "log10_of_the_prefactor_of_exp(−ΔH/RT)_per_s": 19.6}}, "400 °C": {"log10_of_the_rate_per_s": {"ωB97M-V": -3.8, "PBE0-D3(BJ)": -4.5, "r²SCAN-D4": -6.0, "ωB97M(2)": -6.2, "CCSD(T)": -6.6}, "spread_across_methods_in_powers_of_ten": 2.8, "in_ωB97M-V": {"set_by": "the products' parting", "ΔH_kJ_per_mol": 301, "log10_of_the_prefactor_of_exp(−ΔH/RT)_per_s": 19.6}}}, "species": [{"species": "TiCl3(NHiPr)", "name": "trichloro(isopropylamido)titanium", "formula": "C3H8Cl3NTi", "spin": "singlet", "starts_relaxed": {"by the learned potential": 24, "by DFT, until clearly higher": 3}, "in_PBE0-D3(BJ)": {"bonds_to_the_centre": [{"ligand": "Cl", "count": 1, "distances_Å": {"Ti–Cl": 2.184}, "bond_order": 1.02, "relaxed_force_constant_N_per_m": 248, "ligand's_intrinsic_charge_e": -0.35}, {"ligand": "Cl", "count": 2, "distances_Å": {"Ti–Cl": 2.2}, "bond_order": 0.95, "relaxed_force_constant_N_per_m": 235, "ligand's_intrinsic_charge_e": -0.38}, {"ligand": "NHiPr", "count": 1, "distances_Å": {"Ti–N": 1.823}, "bond_order": 1.24, "relaxed_force_constant_N_per_m": 399, "ligand's_intrinsic_charge_e": -0.12}], "angles_degrees": {"Cl–Ti–Cl": [109, 113], "Cl–Ti–N": [107]}, "centre's_charge_e": {"intrinsic": 1.24, "Bader": 2.08}, "dipole_moment_D": 3.84, "highest_filled_level_eV": -7.91, "orbital_gap_eV": 5.01, "zero_point_energy_kJ_per_mol": 300.3, "entropy_at_298_K_J_per_mol_K": 456, "strongest_harmonic_infrared_bands_[cm⁻¹,km/mol]": [[471, 64], [502, 143], [530, 133], [709, 56], [1100, 103]], "atoms_Å": "Ti 0.000 0.000 0.000; Cl -0.873 0.764 -1.851; Cl 0.251 1.553 1.539; Cl 1.914 -1.042 -0.306; C -0.854 -3.448 1.638; C -0.940 -1.956 1.913; C -2.004 -1.609 2.941; N -1.171 -1.224 0.673; H -0.073 -3.661 0.907; H -0.629 -3.994 2.556; H -1.805 -3.819 1.248; H 0.031 -1.622 2.299; H -1.803 -2.116 3.886; H -2.990 -1.925 2.591; H -2.029 -0.534 3.122; H -2.047 -1.456 0.218"}}, {"species": "TiCl3", "name": "titanium trichloride", "formula": "Cl3Ti", "spin": "doublet", "⟨S²⟩_in_ωB97M-V": 0.753, "starts_relaxed": {"by the learned potential": 16, "by DFT, until clearly higher": 5}, "in_PBE0-D3(BJ)": {"bonds_to_the_centre": [{"ligand": "Cl", "count": 3, "distances_Å": {"Ti–Cl": 2.19}, "bond_order": 0.99, "relaxed_force_constant_N_per_m": 248, "ligand's_intrinsic_charge_e": -0.4}], "angles_degrees": {"Cl–Ti–Cl": [120]}, "centre's_charge_e": {"intrinsic": 1.18, "Bader": 1.81}, "centre's_intrinsic_spin_population": 1.08, "dipole_moment_D": 0.0, "highest_filled_level_eV": -7.67, "orbital_gap_eV": 4.49, "zero_point_energy_kJ_per_mol": 9.9, "entropy_at_298_K_J_per_mol_K": 333, "strongest_harmonic_infrared_bands_[cm⁻¹,km/mol]": [[503, 340]], "atoms_Å": "Ti 0.000 0.000 0.000; Cl 0.498 -2.129 0.122; Cl -1.982 0.623 -0.694; Cl 1.484 1.506 0.572"}}, {"species": "NHiPr", "name": "isopropylaminyl radical", "formula": "C3H8N", "smiles": "CC(C)[NH]", "spin": "doublet", "⟨S²⟩_in_ωB97M-V": 0.754}], "notes_on_the_results": {"doubts": ["ωB97M-V's reaction energy is 36 kJ/mol below CCSD(T)'s 352 (both electronic), so the main value is unsure."]}, "run_times": ["search over shapes, conformers and spins, with the learned potential OrbMol-v2, 3 runs (4 to 16 atoms): 17 to 98 s each on 4 vCPUs (AMD EPYC).", "PBE0-D3(BJ) relaxations and vibrations, in the DFT code (16 atoms): 303 s on 8 vCPUs (AMD EPYC).", "single points in four functionals, with PBE0's charges and bond orders, in the DFT code (16 atoms): 155 s on 8 vCPUs (AMD EPYC).", "PBE0-D3(BJ) relaxations and vibrations, in the DFT code, 2 runs (4 to 12 atoms): 43 to 280 s each on 4 vCPUs (AMD EPYC).", "single points in four functionals, with PBE0's charges and bond orders, in the DFT code, 2 runs (4 to 12 atoms): 59 to 61 s each on 4 vCPUs (AMD EPYC).", "CCSD(T) in a triple-zeta basis, and MP2 in a quadruple-zeta one, in the DFT code (16 atoms): 430 s on 16 vCPUs (AMD EPYC).", "CCSD(T) in a triple-zeta basis, and MP2 in a quadruple-zeta one, in the DFT code, 2 runs (4 to 12 atoms): 104 to 126 s each on 8 vCPUs (AMD EPYC).", "PBE0-D3(BJ) single points of the two unrelaxed fragments, in the DFT code (4 atoms): 11 s on 4 vCPUs (AMD EPYC)."]}